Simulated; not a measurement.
{"material": "amorphous Ge₃₆Se₄₂S₂₂", "family": "selector and phase-change alloys", "design": {"base": "Se", "second": "S", "second_percent": 22, "third": "Ge", "third_percent": 36, "fourth": null, "fourth_percent": 0}, "nominal_atomic_percent": {"Ge": 36.0, "S": 22.0, "Se": 42.0}, "method": "One cell of this glass, which learned potentials quenched from the melt and DFT then relaxed. One cell's values scatter about the glass's. The melts were cooled under a load, which was chosen to bring six trial glasses near their measured densities. So fast a quench leaves more disorder than a real glass has, and the composition may really crystallise or unmix. VASP then calculated the cells in r²SCAN+rVV10 at one k-point, without spin. A cell counts as relaxed if no force is over 0.15 eV/Å. A learned potential proposes how the ions follow a strain or a field, and directions in which it slides are pinned. That can leave one cell's modulus a fifth too high. The moduli are Voigt's averages, an upper bound. Neighbours are counted within 0.4 Å of the sum of their covalent radii but not across four-membered rings, and their means are over the atoms. The mean bond length averages each kind of bond's median. The formation energy is from the elements' crystals and molecules, whose runs had their own cutoff and k-meshes, with no correction. The electrons' responses are plain r²SCAN's. The spectrum is of independent electrons on a finer mesh, with the empty bands raised by HSE06's shift. Tauc's line is fitted where α is 100,000 to 400,000 per cm. The index is at 1550 nm, from that spectrum alone. The index leaves out the defects' absorption, below the Tauc gap or under 0.25 eV in r²SCAN. A nearly gapless cell's index can be a fifth from the others'.", "check_against_measurements": {"summary": "Against measurements on chalcogenide films and glasses, this method's mean error, and its root-mean-square error in a change, were: density 3% low and 4% (32 cases, and 1 with no value); Young's modulus 14% low and 20% (32 cases); index 7% high and 11% (18 cases); dielectric constant κ 4% high and 24% (8 cases, and 2 with no value); Tauc gap 22% low and 29% (27 cases). Over amorphous materials of all sorts, they were 1% high and 2% for 50 bond lengths, and 1% high and 13% for 53 coordination numbers. Between like materials the Tauc gap did no better than predicting no change. There were too few cases to judge dielectric constant κ. No formation energy or thermal conductivity was compared.", "properties": {"density": {"bar": "met", "least_change_taken_as_resolved": "10%"}, "Young's modulus": {"bar": "missed, with an error in a change of 20%, against a bar of 13% and 44% for predicting no change", "least_change_taken_as_resolved": "22%"}, "refractive index": {"bar": "missed, with an error in a change of 11%, against a bar of 3.5% and 22% for predicting no change", "least_change_taken_as_resolved": "13%"}, "mean bond length": {"bar": "missed, with an error in a change of 2.7% among films, against a bar of 2% and 22% for predicting no change", "least_change_taken_as_resolved": "4%"}, "mean coordination number": {"bar": "missed, with an error in a change of 13% (15% among films), against a bar of 10% and 69% for predicting no change", "least_change_taken_as_resolved": "17%"}}, "failed": {"Tauc gap, between like materials": "an error in a change of 29%, against a bar of 9% and 24% for predicting no change"}}, "atoms_in_the_cell": {"Ge": 36, "S": 22, "Se": 42}, "density_g_per_cm3": 3.718, "youngs_modulus_gpa": 16.752, "mean_coordination": 2.7, "mean_bond_length_angstrom": 2.336, "formation_energy_ev_per_atom": -0.22, "refractive_index": 2.41, "tauc_gap_ev": 1.609, "bulk_modulus_gpa": 12.434, "shear_modulus_gpa": 6.567, "electronic_dielectric_constant": 5.684, "hse06_gap_between_levels_at_gamma_ev": 1.542, "failures": ["It gave no ions' response. The learned potential, which proposes the ions' moves, kept sliding into other minima."], "structure_from_the_learned_potential": {"cubic_cell_side_angstrom": 14.14, "positions_angstrom": {"Ge": [[7.596, 0.822, 10.2], [4.769, 3.624, 0.83], [7.651, 13.749, 1.504], [14.078, 8.005, 10.537], [8.388, 12.079, 9.206], [5.984, 11.079, 11.63], [6.449, 2.784, 6.478], [3.383, 6.026, 10.403], [11.417, 5.122, 5.954], [7.835, 6.058, 6.218], [12.87, 9.235, 14.033], [13.078, 13.163, 1.512], [14.083, 2.678, 7.06], [13.946, 11.594, 10.229], [4.357, 2.094, 3.977], [6.331, 9.476, 5.636], [13.743, 0.2, 12.45], [2.373, 10.188, 1.486], [5.012, 7.933, 13.684], [6.453, 4.592, 9.448], [3.707, 9.132, 4.358], [9.996, 13.616, 3.35], [7.558, 5.416, 12.751], [13.13, 1.273, 3.896], [0.624, 0.678, 9.11], [10.566, 6.899, 13.726], [9.408, 11.224, 5.737], [1.955, 3.149, 2.959], [11.044, 0.503, 9.879], [5.599, 0.281, 13.497], [9.901, 3.385, 7.73], [8.439, 8.782, 13.073], [0.143, 8.613, 4.069], [2.352, 10.306, 12.218], [0.716, 5.329, 9.029], [11.713, 8.444, 5.565]], "S": [[2.429, 11.689, 13.947], [5.334, 1.022, 5.621], [2.801, 1.08, 2.781], [12.63, 7.112, 3.977], [9.516, 2.368, 9.788], [6.599, 3.85, 11.525], [4.243, 9.761, 6.42], [4.351, 9.403, 11.704], [10.761, 12.947, 5.296], [3.024, 8.194, 1.008], [3.05, 3.699, 4.834], [13.667, 12.943, 8.5], [2.329, 4.111, 9.942], [6.929, 10.404, 9.757], [10.5, 8.605, 12.206], [13.136, 12.141, 12.199], [7.386, 13.734, 8.211], [5.902, 2.83, 2.577], [3.171, 11.065, 3.361], [13.362, 2.489, 9.167], [8.575, 2.27, 6.249], [1.998, 11.15, 10.22]], "Se": [[1.877, 1.328, 7.204], [11.267, 7.138, 7.443], [13.799, 3.455, 3.186], [5.816, 4.953, 5.671], [7.126, 11.694, 5.371], [4.077, 2.067, 13.297], [9.857, 4.831, 12.861], [3.613, 6.073, 12.679], [5.559, 2.571, 8.667], [0.508, 0.573, 0.415], [0.015, 10.038, 2.08], [0.068, 13.386, 3.736], [13.554, 9.939, 5.874], [7.835, 0.995, 13.715], [2.622, 4.595, 1.226], [9.369, 5.605, 4.561], [12.734, 6.798, 0.37], [2.115, 7.384, 4.368], [7.287, 10.781, 13.581], [9.313, 13.049, 11.121], [12.233, 1.601, 6.068], [11.429, 1.025, 2.221], [5.034, 13.232, 11.466], [5.178, 6.548, 8.998], [0.369, 4.987, 6.718], [8.541, 5.348, 8.519], [8.895, 7.805, 1.039], [5.803, 8.32, 3.624], [12.731, 9.655, 9.566], [8.042, 0.738, 3.516], [9.333, 12.064, 1.688], [1.853, 7.565, 9.092], [11.837, 1.473, 12.065], [9.946, 9.417, 4.325], [1.62, 0.586, 11.201], [5.397, 13.055, 1.28], [7.616, 8.23, 7.154], [0.898, 8.424, 12.73], [6.464, 5.37, 0.717], [13.085, 5.855, 10.536], [7.174, 7.452, 11.571], [10.037, 10.868, 7.996]]}}, "structure_relaxed_by_dft": {"cubic_cell_side_angstrom": 14.365, "positions_angstrom": {"Ge": [[7.792, 0.785, 10.354], [4.872, 3.626, 0.821], [7.816, 13.949, 1.486], [14.185, 8.595, 10.072], [8.589, 12.213, 9.419], [6.003, 11.219, 11.85], [6.741, 2.777, 6.583], [3.516, 5.978, 10.478], [11.703, 5.269, 6.172], [8.069, 6.104, 6.4], [13.158, 9.359, 13.882], [13.391, 13.457, 1.592], [14.329, 2.799, 7.293], [13.926, 11.944, 10.648], [4.507, 2.193, 4.055], [6.395, 9.477, 5.638], [13.973, 0.429, 12.775], [2.352, 10.193, 1.396], [4.957, 8.028, 13.762], [6.781, 4.512, 9.658], [3.718, 9.17, 4.309], [10.129, 13.804, 3.44], [7.606, 5.504, 12.954], [13.412, 1.289, 4.033], [0.537, 0.769, 9.383], [10.616, 7.076, 13.969], [9.47, 11.362, 5.856], [2.063, 3.162, 3.006], [11.272, 0.547, 10.146], [5.734, 0.248, 13.684], [10.212, 3.366, 7.878], [8.364, 8.877, 13.338], [0.074, 8.747, 3.984], [2.258, 10.405, 12.346], [0.813, 5.652, 9.203], [11.866, 8.594, 5.569]], "S": [[2.45, 11.74, 14.139], [5.493, 1.114, 5.709], [2.927, 1.087, 2.94], [12.744, 7.271, 3.935], [9.686, 2.367, 9.943], [6.818, 3.809, 11.76], [4.292, 9.801, 6.373], [4.325, 9.577, 11.77], [10.819, 13.123, 5.417], [3.052, 8.201, 0.953], [3.208, 3.846, 4.822], [13.778, 13.266, 8.843], [2.215, 4.188, 10.173], [7.112, 10.556, 10.033], [10.445, 8.815, 12.523], [13.321, 12.641, 12.66], [7.624, 13.88, 8.38], [6.036, 2.851, 2.576], [3.154, 11.085, 3.289], [13.497, 2.571, 9.36], [8.871, 2.288, 6.328], [1.767, 11.468, 10.473]], "Se": [[1.851, 1.368, 7.491], [11.586, 7.379, 7.545], [14.125, 3.464, 3.316], [6.089, 4.931, 5.801], [7.173, 11.73, 5.433], [4.198, 2.029, 13.526], [9.92, 5.0, 13.073], [3.66, 6.105, 12.781], [5.936, 2.478, 8.81], [0.504, 0.767, 0.54], [14.347, 10.098, 1.935], [0.124, 13.625, 3.856], [13.731, 10.093, 5.804], [7.976, 0.971, 13.914], [2.68, 4.524, 1.165], [9.64, 5.698, 4.755], [12.852, 6.963, 0.176], [2.042, 7.487, 4.34], [7.211, 10.873, 13.869], [9.509, 13.218, 11.33], [12.516, 1.699, 6.185], [11.638, 1.012, 2.413], [5.152, 13.422, 11.657], [5.418, 6.319, 9.14], [0.459, 5.068, 6.873], [8.842, 5.367, 8.658], [8.835, 7.851, 1.066], [5.839, 8.334, 3.612], [12.334, 10.25, 10.517], [8.139, 0.67, 3.543], [9.546, 12.302, 1.681], [2.314, 7.546, 9.128], [12.053, 1.669, 12.283], [10.066, 9.601, 4.389], [1.59, 0.747, 11.463], [5.554, 13.251, 1.253], [7.713, 8.307, 7.213], [0.854, 8.509, 12.58], [6.504, 5.43, 0.7], [13.286, 6.262, 10.458], [7.194, 7.526, 11.744], [10.155, 10.965, 8.094]]}}, "run_times": ["melt and quench on a learned NEP in LAMMPS, and an anneal on PET-MAD-S 1.6, 6 runs (100 atoms): 703 to 1,113 s each on 4 vCPUs (AMD EPYC, Intel Xeon).", "r²SCAN+rVV10 relaxation in VASP, 6 runs (100 atoms): 661 to 2,601 s each on 16 vCPUs (AMD EPYC, Intel Xeon).", "r²SCAN response to a field in VASP, 4 runs (100 atoms): 2,297 to 2,601 s each on 16 vCPUs (AMD EPYC).", "r²SCAN+rVV10 force constants in VASP, 3 runs (100 atoms): 608 to 938 s each on 16 vCPUs (AMD EPYC, Intel Xeon).", "r²SCAN+rVV10 elastic constants in VASP, 6 runs (100 atoms): 1,044 to 1,587 s each on 16 vCPUs (AMD EPYC, Intel Xeon).", "HSE06 levels in VASP, 4 runs (100 atoms): 151 to 277 s each on 16 vCPUs (AMD EPYC, Intel Xeon).", "r²SCAN optical spectrum in VASP, 4 runs (100 atoms): 635 to 812 s each on 16 vCPUs (AMD EPYC).", "r²SCAN+rVV10 force constants in VASP, with no result: 432 s on 16 vCPUs (AMD EPYC)."]}